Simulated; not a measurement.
{"formula": "HgH2SeBr2", "space_group": "Cmc2_1", "property": "Bader charges", "method": {"name": "r²SCAN+rVV10, with Bader's analysis of the density", "program": "our DFT code", "known_error": "In our tests on over 100 crystals, our DFT code's and VASP's mean charges of an element differed by 0.01 e in the median, and by about 0.3 e at most, in perchlorates, where our DFT code's match a calculation with all the electrons."}, "notes": ["A Bader charge is not an oxidation state: in a salt it's usually smaller, and in an alloy it also counts how the atoms share the space.", "Our own script averages the atoms' charges, and gives any maximum of the density on a bond between two like atoms of a non-metal or metalloid to those atoms.", "The values leave out spin–orbit coupling.", "The remaining notes are on the crystal's structure and ground state.", "The gap in r²SCAN+rVV10 is typically 20 to 30% too narrow, by our tests."], "caution": "The crystal's structure or ground state is in some doubt; see the notes after the results.", "values": {"mean_charges_e": {"Hg": 0.67, "H": 0.02, "Se": 0.23, "Br": -0.47}, "mean_basin_volumes_Å3": {"Hg": 23.1, "H": 6.0, "Se": 27.9, "Br": 35.3}}, "structure": {"cell": {"a": 10.86, "b": 7.44, "c": 6.611}, "sites": [["Hg", "4a", 0, 0.1252, 0], ["H", "8b", 0.097, 0.3052, 0.398], ["Se", "4a", 0, 0.3892, 0.2708], ["Br", "8b", 0.1686, 0.1223, 0.6934]], "relaxed_in": "r²SCAN+rVV10", "starting_structure": "a calculated one from the Alexandria database"}, "ground_state": {"method": "r²SCAN+rVV10", "program": "our DFT code", "energy_above_hull_meV_per_atom": 28, "magnetic_order": "none"}, "notes_on_the_results": {"notes": ["The remaining notes are on the crystal's structure and ground state.", "The crystal's relaxation moved far from the starting structure."]}, "run_times": {"this_property": ["Our DFT code, r²SCAN+rVV10 single point with Bader charges (12 atoms, 150 k-points): 52 s on 4 vCPUs (Intel Xeon)."]}}